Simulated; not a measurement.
{"formula": "AgInO2", "space_group": "R-3m", "property": "core-level shift in X-ray photoemission", "of": {"line": "In 3d", "reference": "indium, in space group 139"}, "method": {"name": "r²SCAN without spin–orbit coupling, with a core electron taken out of one atom in a supercell of 64 atoms, and the valence electrons relaxed (ΔSCF). Our own script subtracts the reference crystal's result", "program": "VASP 6.6.1, with our DFT code and pydefect 0.10.1 for a charged supercell's images", "known_error": "In our tests on 16 lines of oxides with a gap, 11 shifts were 0.4 to 1.5 eV above the measured ones, by 1.1 on average, and the others, which were Ti's and those of the narrow-gap Bi₂O₂Se, were up to 0.8 below them."}, "notes": ["The hole leaves the supercell charged. The screening part includes a correction of +0.41 eV for its periodic images, with the electrons' permittivity of 4.9 to 5.2 that our DFT code gives in r²SCAN.", "Counted from the valence band's top, as the known error's measurements of such crystals are too, a shift tells as much of that top as of the atom's charge. Counted from the Fermi level, as most spectra are, the line would lie higher by up to that top's real distance from the conduction band. The top is r²SCAN's, whose error differs between kinds of state, so a small shift between two crystals with unlike tops may be the functional's.", "A positive shift is a higher binding energy than the reference's. The initial-state part is from the level's depth in the ground state, and the screening part is positive where the hole is screened less well than in the reference. Satellites, vibrations and surfaces are left out.", "The level's depth is from the crystal's own cell, and the screening part from two runs of the supercell with the same settings, with the hole and without. There the hole's atom is a species of its own, and the others may have softer PAW files.", "The reference was calculated at its measured structure.", "The remaining notes are on the crystal's structure and ground state.", "r²SCAN puts Cu's and Ag's filled d levels too high, so such a compound's gap is typically 0.8 to 1.5 eV too narrow, and can close."], "structure": {"cell": {"a": 3.284, "c": 18.951}, "sites": [["Ag", "3a", 0, 0, 0], ["In", "3b", 0, 0, 0.5], ["O", "6c", 0, 0, 0.11]], "relaxed_in": "r²SCAN", "starting_structure": "a measured one from the Crystallography Open Database"}, "values": {"binding_energy_from_the_valence_band_top_eV": 443.22, "binding_energy_shift_eV": -0.68, "initial_state_part_eV": -2.24, "screening_part_eV": 1.56, "counted_from": "the valence band's top", "reference_counted_from": "the Fermi level"}, "ground_state": {"method": "r²SCAN", "program": "our DFT code", "energy_above_hull_meV_per_atom": 0, "magnetic_order": "none"}, "run_times": {"this_property": ["Our DFT code, r²SCAN DFPT permittivity and Born charges with their ground state (4 atoms, 578 k-points, further k-points of its own for the field's response): 30 s on 4 vCPUs (AMD EPYC).", "pydefect, image-charge correction: 2 s on 4 vCPUs (AMD EPYC).", "Its runs, timed or not, include those on its reference."]}}